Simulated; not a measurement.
{"property": "capture of carriers at a defect's level", "host": "zinc-blende CdTe", "formula": "CdTe", "space_group": "F-43m", "defect": "Cu on a site of Cd", "symbol": "Cu_Cd", "level": "(0/-1)", "series": ["Capture at the levels of Cu_Cd in zinc-blende CdTe", "Capture at the (0/-1) level of Cu_Cd in zinc-blende CdTe, alone and with a neighbouring defect", "Capture at the (0/-1) level of defects on a site of Cd in zinc-blende CdTe", "Capture at the (0/-1) level of Cu on a cation's site, in several hosts"], "method": "Every value is calculated by DFT, and not measured, in our plane-wave PAW DFT code. Each is under its method's name: the screened hybrid HSE06; DD-r²SCAN, which is r²SCAN with a share of 1/ε∞ = 0.133 of unscreened exact exchange; the middle-range hybrid HISS; or plain r²SCAN, whose gap is too narrow. The cell has 216 sites, on r²SCAN's lattice, with one mean-value k-point and smooth cutoffs centred on 360 eV (HSE06 and HISS) and 540 eV (DD-r²SCAN and r²SCAN). The defect's runs and the band edges take large frozen cores for Cd and Te. Each charge's start came from a search of many sites, shapes and spins in r²SCAN and HSE06. HSE06 relaxed those starts. To find two states that a downhill path joins, one charge's structure is then given the other charge and relaxed. Each method relaxed both states at those spins, and followed each along the line through the minima, with closed shells kept unpolarised. Lower electronic states were searched for at both minima's structures, and not at the other points. The points take a looser SCF tolerance than the default, which moved a test's energy by under 0.2 meV. Where the carrier leaves its orbital on the defect, the difference of the two curves is extended as a straight line. Levels have Kumagai and Oba's correction (Phys. Rev. B 89, 195205), and count from that method's own band edges. The ions beyond the cell are added, as a second vibration that a point charge displaces, to the relaxation energies, Huang–Rhys factors, light, barriers and cross-sections. Cross-sections follow Alkauskas, Yan and Van de Walle (Phys. Rev. B 90, 075202), on each method's anharmonic curves. All take HSE06's electron–phonon coupling with the bands within 26 meV of the edge, uncorrected for the cell's charge, and a point charge's Sommerfeld factor at HSE06's harmonic mean mass. That analysis is by our own code. There is no spin–orbit coupling, dispersion term, vibrational entropy or narrowing of the gap by vibrations.", "lab_check": {"result": "This kind missed most of the marks that were set before it was compared with measurements. Only its levels passed. The figures are HSE06's, mostly for Si, Ge and GaN, and no gate oxide or silicon nitride was checked.", "levels": "Passed in HSE06 and DD-r²SCAN, and missed in the other two. 55 of 57 were found, and missed by 0.13 eV on average (10% of the gap), and by up to 0.67. DD-r²SCAN's missed by 0.13, HISS's by 0.18 and r²SCAN's by 0.28. Differences within a host missed by 0.14 eV, which is 90% of their mean size, though those over 0.2 eV had the right sign in 93% of pairs. The only three in oxides (Ga₂O₃ and ZnO) were all about 0.4 eV too shallow (34 to 71% of their depth). HSE06's gaps of GaN and AlN are 8% too narrow, and the other hybrids' 5 to 16% too wide. Oxides' gaps may be further off.", "relaxation_energies": "Missed. 20 were too large by 0.17 eV on average (53% of the measured mean), as an offset and not a factor, and the other hybrids' were larger still. In GaN about 0.07 eV of that comes from how the measured ones are defined. Changes within a host were good to 28%, and those over 0.1 eV had the right sign in 96% of pairs. Ten phonon energies were 37% too low, largely as they leave out the ions beyond the cell.", "light": "Missed. All 16 energies were too low, by 0.45 eV on average (17%; DD-r²SCAN's missed by 12% and HISS's by 11%) and by up to 1.3 in ZnO, though changes over 0.2 eV within a host all had the right sign. Ten widths in GaN were within 11% on average, but their order was unreliable.", "cross_sections": "Missed badly. 30 of 44 got a value. The 16 that release under three times their relaxation energy were off by a median factor of 10, and by up to 10⁵. The other 14 were off by a median factor of about 6,000, and by up to 10¹⁰ or more, nearly all too low, as were all 7 at attractive centres.", "barriers": "Missed. The cross-sections' own had a value for only 11, which missed by 0.02 eV on average, or as much as their size. Of the 16 classical barriers on the curves, 8 were under 0.1 eV, and the rest were 0.12 to 2.3 eV. So a high barrier or a small cross-section here doesn't show that the real capture is slow."}, "known_error": "A random sample, of 69 levels of 25 defects, was repeated in HSE06 in a cell about twice as large, at one k-point. In gaps over 2 eV the levels moved by 0.3% of the gap on average, the relaxation energies by 1.5% of their mean and the barriers by 5% of theirs. In narrower gaps those were 1.3%, 7% and 27%, the last mostly in a few cases. Cross-sections typically moved under twofold, but at worst by over 10⁵ (in Ge). By the later, fuller set of those repeats, about one in nine distances between the minima, and one in seven Huang–Rhys factors, moved by 10% or more. Searching 26 crossings in all coordinates changed their barriers by about 20% of their mean, and lowered 5 by over 0.1 eV. In a small cell, VASP's HSE06 repeated 172 sums of the two relaxation energies to 0.3% of their mean in the wider gaps, and to 0.5% in the narrower. In one more it ended in another electronic state, and was 55% higher. A barrier that rests on an extended curve is rough. Searching 47 defects again, with three times the random moves, found a state that was over 0.1 eV lower at 5 of their 154 stable charges (3%), all in oxides.", "definitions": "Q is the mass-weighted distance along the straight line from the higher charge's minimum (x = 0) to the lower's (x = 1). A charge's relaxation energy is its energy at the other's structure above its own minimum. Its phonon energy is from the cell's curvature along Q about that minimum, and its Huang–Rhys factor counts the phonons in its relaxation. A barrier on the curves is the least classical energy at which the two states meet, with the carrier at its band's edge. Tunnelling or a crossing off the line can make a real activation energy far lower, and a repulsive centre's field adds to it. Marcus's is (released − λ)²/4λ, for the mean relaxation energy λ, where the two are within twofold. A capture is inverted if it releases more than the final charge's relaxation energy. Light's energies are vertical ones, between the level and that band's edge. They're given where they lie in the gap and both charges keep the carrier on the defect, and don't show that it glows. A width is at half height, for a Gaussian. It takes one vibration along the line for all those in the cell, and so is narrower than they would give wherever soft and stiff ones both take part. A cross-section is for direct capture by many phonons alone, into one final structure, and is the coefficient over √(3kT/m), with the density-of-states mass. It leaves out capture through excited or hydrogen-like states, other vibrations, Auger capture and light, so a real one can be far larger. The carrier is taken to be in its band, though many oxides trap holes by themselves. A host's atom between the sites, with an empty site beside it, has sometimes just swung aside by about 1 Å, with its bonds whole. A small v is a vacancy.", "band_gap_eV": {"HSE06": 1.51, "DD-r²SCAN": 1.8, "HISS": 1.85, "r²SCAN": 1.17}, "level_above_valence_band_eV": {"HSE06": 0.22, "DD-r²SCAN": 0.4, "HISS": 0.22, "r²SCAN": 0.23}, "distance_between_the_minima_u½Å": {"HSE06": 2.9, "DD-r²SCAN": 3.09, "HISS": 3.04, "r²SCAN": 2.3}, "longest_move_of_an_atom_Å": {"HSE06": 0.08, "DD-r²SCAN": 0.08, "HISS": 0.08, "r²SCAN": 0.06}, "part_of_each_relaxation_energy_from_ions_beyond_the_cell_eV": 0.04, "states": [{"charge": 0, "net_spin_μB": 1, "structure_in_HSE06": "One Cu lies on a 4-fold site of Cd, with 4 Te at 2.63 to 2.64 Å.", "relaxation_is_a_rough_one_from_an_extended_curve_in": "HSE06 and HISS", "relaxation_energy_eV": {"HSE06": 0.1, "DD-r²SCAN": 0.11, "HISS": 0.11, "r²SCAN": 0.07}, "phonon_energy_meV": {"HSE06": 8, "DD-r²SCAN": 8, "HISS": 8, "r²SCAN": 7}, "Huang_Rhys_factor": {"HSE06": 9.4, "DD-r²SCAN": 11.0, "HISS": 10.0, "r²SCAN": 6.6}}, {"charge": -1, "net_spin_μB": 0, "structure_in_HSE06": "One Cu lies on a 4-fold site of Cd, with 4 Te at 2.64 Å.", "relaxation_energy_eV": {"HSE06": 0.12, "DD-r²SCAN": 0.13, "HISS": 0.14, "r²SCAN": 0.08}, "phonon_energy_meV": {"HSE06": 9, "DD-r²SCAN": 9, "HISS": 10, "r²SCAN": 8}, "Huang_Rhys_factor": {"HSE06": 11.0, "DD-r²SCAN": 12.0, "HISS": 12.0, "r²SCAN": 7.0}}], "electron_capture": {"reaction": "Cu_Cd(0) + e⁻ → Cu_Cd(-1)", "centre": "neutral", "energy_released_eV": {"HSE06": 1.29, "DD-r²SCAN": 1.4, "HISS": 1.63, "r²SCAN": 0.94}, "barrier_on_the_curves_eV": {"HSE06": 1.8, "DD-r²SCAN": 2.14, "HISS": 2.4, "r²SCAN": 1.41}, "Marcus's_barrier_eV": {"HSE06": "over 2.5", "DD-r²SCAN": "over 2.5", "HISS": "over 2.5", "r²SCAN": 2.39}, "emitted_light_eV": {"HSE06": 1.17, "DD-r²SCAN": 1.27, "HISS": 1.48, "r²SCAN": 0.86}, "its_width_at_0_K_eV": {"HSE06": 0.09, "DD-r²SCAN": 0.1, "HISS": 0.1, "r²SCAN": 0.08}, "absorbed_light_that_frees_the_carrier_eV": {"DD-r²SCAN": 1.51, "r²SCAN": 1.02}, "doubts_on_the_cross_section": "In HSE06 the capture releases over three times its relaxation energy, where one vibration gives far too little, and other routes usually take over. The coupling along the line is very weak, as it is where symmetry forbids it, so other vibrations, or a band just past the edge, may carry the capture.", "direct_multiphonon_cross_section_at_300_K_cm²": {"HSE06": "under 1e-24", "DD-r²SCAN": "under 1e-24", "HISS": "under 1e-24", "r²SCAN": "under 1e-24"}, "in_HSE06": {"coupling_eV_per_u½Å": 0.0001, "coupling_taken_at": "Cu_Cd(0)", "Sommerfeld_factor_at_300_K": 1.0}}, "hole_capture": {"reaction": "Cu_Cd(-1) + h⁺ → Cu_Cd(0)", "centre": "attractive", "energy_released_eV": {"HSE06": 0.22, "DD-r²SCAN": 0.4, "HISS": 0.22, "r²SCAN": 0.23}, "barrier_rests_on_an_extended_curve_in": "HSE06, DD-r²SCAN, HISS and r²SCAN", "barrier_on_the_curves_eV": {"HSE06": 0.05, "DD-r²SCAN": 0.23, "HISS": 0.03, "r²SCAN": 0.09}, "Marcus's_barrier_eV": {"HSE06": 0.03, "DD-r²SCAN": 0.16, "HISS": 0.02, "r²SCAN": 0.07}, "emitted_light_eV": {"DD-r²SCAN": 0.29, "r²SCAN": 0.15}, "its_width_at_0_K_eV": {"DD-r²SCAN": 0.08, "r²SCAN": 0.08}, "absorbed_light_that_frees_the_carrier_eV": {"HSE06": 0.34, "DD-r²SCAN": 0.53, "HISS": 0.36, "r²SCAN": 0.31}, "doubts_on_the_cross_section": "A value over 5.4e-14 cm² passes what s-wave scattering allows at 300 K, so it only shows that the capture is very fast.", "direct_multiphonon_cross_section_at_300_K_cm²": {"HSE06": 1.9e-13, "DD-r²SCAN": 9.1e-16, "HISS": 2.8e-13, "r²SCAN": 4.2e-14}, "its_range_among_the_hybrids_in_decades": 2.5, "in_HSE06": {"coupling_eV_per_u½Å": 0.015, "coupling_taken_at": "Cu_Cd(0)", "Sommerfeld_factor_at_300_K": 7.1, "coefficient_at_300_K_cm³_per_s": 2.5e-06, "cross_section_cm²": {"150 K": 1.3e-13, "450 K": 1.9e-13}, "its_activation_energy_near_300_K_eV": 0.01}}, "agreement_between_methods": {"the_level_lies": {"in the gap's lower half": "HSE06, DD-r²SCAN, HISS and r²SCAN"}, "the_lower_barrier_on_the_curves_is": {"the hole's": "HSE06, DD-r²SCAN, HISS and r²SCAN"}, "the_electron's_capture_is": {"inverted": "HSE06, DD-r²SCAN, HISS and r²SCAN"}, "the_hole's_capture_is": {"inverted": "HSE06, DD-r²SCAN, HISS and r²SCAN"}, "range_of_λ_among_the_hybrids_as_percent_of_its_mean": 16}, "atoms_in_HSE06": {"orbital_that_takes_the_carrier": "By Löwdin's projections at x = 0.5 and one k-point, which can make like atoms differ, it has 18% on Te3 (mostly p), 17% on Cu1 (mostly d), 8% on Te1 (mostly p) and 8% on Te2 (mostly p), and 15% on the half of the atoms that is furthest from the defect.", "bonds_and_near_distances_that_change_most_Å_from_0_to_-1": ["Cd3–Te3 2.865 → 2.810", "Cd4–Te3 2.865 → 2.810", "Cd1–Te1 2.860 → 2.810", "Cd2–Te2 2.860 → 2.810", "Cd6–Te3 2.848 → 2.809", "Cd5–Te4 2.837 → 2.810"], "columns": "atom | place at x = 0, in Å from the defect's middle | move to x = 1, in Å | moments at x = 0 and 1, in μB | Bader charges likewise", "nearest_atoms": ["Cu1 | 0.00 0.00 0.00 | -0.02 -0.02 0.02 | 0.23 0.00 | 0.31 0.24", "Te1 | 1.47 1.50 1.58 | 0.04 0.01 -0.04 | 0.08 0.00 | -0.56 -0.58", "Te2 | 1.47 -1.58 -1.50 | 0.04 0.04 -0.01 | 0.08 0.00 | -0.56 -0.58", "Te3 | -1.49 -1.54 1.54 | -0.06 0.00 0.00 | 0.18 0.00 | -0.50 -0.58", "Te4 | -1.54 1.51 -1.51 | 0.00 -0.01 0.01 | 0.03 0.00 | -0.58 -0.58", "Cd1 | 3.17 3.20 0.04 | 0.02 0.00 0.02 | 0.01 0.00 | 0.62 0.62", "Cd2 | 3.17 -0.04 -3.20 | 0.02 -0.02 0.00 | 0.01 0.00 | 0.62 0.62", "Cd3 | -3.21 -3.23 0.00 | -0.02 0.00 0.06 | 0.01 0.00 | 0.62 0.62", "Cd4 | -3.21 0.00 3.23 | -0.02 -0.06 0.00 | 0.01 0.00 | 0.62 0.62", "Cd5 | -0.06 3.22 -3.22 | 0.00 -0.03 0.03 | 0.01 0.00 | 0.62 0.62", "Cd6 | 0.00 -3.26 3.26 | -0.06 0.03 -0.03 | 0.00 0.00 | 0.62 0.62"]}, "curves_in_HSE06": {"columns": "x | Q in u½Å | the cell's energy in eV above its own minimum, of Cu_Cd(0) | of Cu_Cd(-1). Brackets mark a point that the curve leaves out, as one charge's electrons are changing their state there or before it, and a dash one that wasn't obtained.", "points": ["-6.66 | -19.31 | 2.585 | 3.913", "-4.83 | -14.02 | 1.390 | 2.377", "-3.16 | -9.16 | 0.600 | 1.259", "-1.58 | -4.58 | 0.149 | 0.503", "0.00 | 0.00 | 0.000 | 0.079", "0.25 | 0.72 | 0.004 | 0.045", "0.50 | 1.45 | 0.014 | 0.020", "0.75 | 2.17 | 0.031 | 0.005", "1.00 | 2.90 | (0.054) | 0.000", "2.33 | 6.75 | (0.262) | 0.146", "3.68 | 10.67 | – | 0.612", "5.01 | 14.53 | – | 1.412", "6.37 | 18.48 | – | 2.613"]}, "host_crystal": {"primitive_cell_Å": ["3.2787 -3.2787 0.0000", "-3.2787 0.0000 -3.2787", "3.2787 3.2787 0.0000"], "supercell_matrix": [[-3, -6, -3], [-3, 0, 3], [-3, 0, -3]], "nearest_image_Å": 19.7, "means_over_directions_in_r²SCAN": {"optical_permittivity": 7.52, "static_permittivity": 10.7, "mean_longitudinal_optical_phonon_meV": 20}, "masses_of_one_band_and_valley_in_HSE06": {"electron": {"density_of_states": 0.097, "harmonic_mean": 0.097}, "hole": {"density_of_states": 0.79, "harmonic_mean": 0.22}}}, "run_times": ["HSE06 relaxation and search for lower electronic states in our DFT code, 3 runs (216 atoms): 46 to 89 s each on one H100.", "HSE06 in our DFT code: both charges' relaxations, the points of both curves, and the searches for lower electronic states (216 atoms): 584 s on one H100.", "HSE06 relaxation of the perfect supercell, and band edges in the primitive cell, in our DFT code (216 atoms): 21 s on one H100.", "HSE06 electron–phonon couplings with the band edges in our DFT code (216 atoms): 483 s on one H100.", "DD-r²SCAN in our DFT code: both charges' relaxations, the points of both curves, and the searches for lower electronic states (216 atoms): 1,551 s on one H100.", "DD-r²SCAN relaxation of the perfect supercell, and band edges in the primitive cell, in our DFT code (216 atoms): 25 s on one H100.", "HISS in our DFT code: both charges' relaxations, the points of both curves, and the searches for lower electronic states (216 atoms): 607 s on one H100.", "HISS relaxation of the perfect supercell, and band edges in the primitive cell, in our DFT code (216 atoms): 56 s on one H100.", "r²SCAN in our DFT code: both charges' relaxations, the points of both curves, and the searches for lower electronic states (216 atoms): 6,297 s on 32 vCPUs (Intel Xeon 6975P-C).", "r²SCAN relaxation of the perfect supercell, and band edges in the primitive cell, in our DFT code (216 atoms): 107 s on 32 vCPUs (Intel Xeon)."]}